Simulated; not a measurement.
{"formula": "Sr2ZnScO5", "space_group": "Cmc2_1", "property": "relaxed structure and formation energy", "method": {"name": "r²SCAN", "program": "dft", "known_error": "On oxides and halides in our tests, it missed measured formation enthalpies by 0.07 eV per atom and volumes by 1% on average. Its competing phases and elements may have used any of our builds. Put on one zero, their energies agreed within 0.13 meV per atom in nine of ten, but about one magnetic run in fifty ended in another state."}, "notes": ["A learned potential took the relaxation's first steps, and DFT finished it. No distortion of lower symmetry was looked for, except any that an order of spins or orbitals brings, so the crystal may be unstable against one.", "The hull is built from a list of measured and predicted phases of these elements, in the same method. Most of those were relaxed by a learned potential and then loosely by DFT, which in a few left the potential's cell as it was.", "In our tests the cohesive energies of 22 transition metals missed by 0.4 eV per atom on average, and a compound carries its elements' errors in proportion.", "The states at the Fermi level are averaged over about 0.1 eV.", "A label such as Sr1 counts that element's sites, in the structure's order.", "Our list of phases has no other structure of this formula, so none was compared.", "r²SCAN can give a metal moments that are too large, or that the real one lacks, and can choose the wrong order."], "caution": "Some of these results are doubtful; see the notes after them.", "values": {"formation_energy_eV_per_atom": -2.686, "energy_above_hull_meV_per_atom": 114, "cohesive_energy_eV_per_atom": 5.27, "band_gap_eV": 0.0, "states_at_fermi_level_per_eV_per_atom": 0.51, "unenhanced_sommerfeld_coefficient_mJ_per_K2_per_mol_of_atoms": 1.2, "density_g_per_cm3": 5.07, "volume_Å3_per_atom": 13.3, "magnetic_order": "ferromagnetic", "kind_of_order_is_decided_in_this_method": true, "net_moment_μB_per_formula_unit": 1.0, "dimensions_of_bonding": 3, "is_polar": true, "nearest_neighbours_Å": {"Zn–O": 1.92, "Sc–O": 2.1, "Sr–O": 2.47}, "neighbours": {"Sr1": "8 O at 2.49 to 2.98 Å", "Sr2": "8 O at 2.47 to 2.81 Å", "Zn": "4 O (3 at 1.92 and 1 at 2.07 Å) [ZnO₄ tetrahedron, angles 95 to 119°]", "Sc": "6 O at 2.10 to 2.21 Å [ScO₆ octahedron, angles 79 to 101°]", "O1": "2 Zn at 1.92 Å (119° apart), 1 Sc at 2.21 Å and 2 Sr at 2.81 and 2.98 Å", "O2 and O3": "2 Sc at 2.14 to 2.16 Å (99 to 101° apart) and 3 Sr at 2.49 to 2.69 Å", "O4": "1 Zn at 2.07 Å, 1 Sc at 2.10 Å (Zn–O–Sc 171°) and 4 Sr (2 at 2.63 and 2 at 2.74 Å)", "O5": "1 Zn at 1.92 Å and 4 Sr (2 at 2.47 and 2 at 2.50 Å)"}, "shortest_distances_of_other_pairs_Å": {"Sr–Zn": 3.19, "Sr–Sc": 3.21, "Sr–Sr": 3.3, "Zn–Zn": 3.3, "Sc–Sc": 3.3, "Zn–Sc": 3.33}, "lowest_mixture_of_other_formulas": [{"formula": "SrZnO2", "space_group": "Pnma", "share_of_atoms": 0.444, "formation_energy_eV_per_atom": -2.323, "structure_is_from": "the Materials Project"}, {"formula": "SrSc2O4", "space_group": "Pnma", "share_of_atoms": 0.389, "formation_energy_eV_per_atom": -3.647, "structure_is_from": "the Materials Project"}, {"formula": "SrO2", "space_group": "C2/c", "share_of_atoms": 0.167, "formation_energy_eV_per_atom": -2.097, "structure_is_from": "OQMD"}], "energy_above_that_mixture_meV_per_atom": 114}, "structure": {"cell": {"a": 3.301, "b": 14.037, "c": 10.337}, "sites": [["Sr", "4a", 0, 0.1166, 0], ["Sr", "4a", 0, 0.1318, 0.4081], ["Zn", "4a", 0, 0.4907, 0.2264], ["Sc", "4a", 0, 0.2141, 0.6979], ["O", "4a", 0, 0.0592, 0.6609], ["O", "4a", 0, 0.2882, 0.0627], ["O", "4a", 0, 0.2999, 0.328], ["O", "4a", 0, 0.3635, 0.6963], ["O", "4a", 0, 0.4995, 0.9119]], "relaxed_in": "r²SCAN", "before_relaxation": {"source": "a calculated one from the Alexandria database", "space_group": "Cmc2_1", "cell": {"a": 3.339, "b": 14.186, "c": 10.454}, "sites": [["Sr", "4a", 0, 0.1165, 0], ["Sr", "4a", 0, 0.131, 0.4097], ["Zn", "4a", 0, 0.4899, 0.2267], ["Sc", "4a", 0, 0.2151, 0.6977], ["O", "4a", 0, 0.0614, 0.6604], ["O", "4a", 0, 0.2872, 0.0628], ["O", "4a", 0, 0.2984, 0.3275], ["O", "4a", 0, 0.3635, 0.6957], ["O", "4a", 0, 0.4998, 0.9134]]}}, "notes_on_the_results": {"notes": ["Through its 8 O, Sr1 shares faces with 3 Sr, edges with 3 Sr, 2 Zn and 3 Sc, and corners with 4 Sr, 2 Zn and 3 Sc. Through its 8 O, Sr2 shares faces with 3 Sr and 1 Sc, edges with 3 Sr, 2 Zn and 2 Sc, and corners with 4 Sr, 2 Zn and 2 Sc. Through its 4 O, Zn shares edges with 4 Sr, and corners with 4 Sr, 2 Zn (Zn–O–Zn 119°) and 3 Sc. Through its 6 O, Sc shares a face with 1 Sr, edges with 5 Sr and 2 Sc, and corners with 5 Sr and 3 Zn.", "The formation energy is relative to fcc Sr (ferromagnetic in r²SCAN, unlike the real metal; the moments lower that metal by about 8 meV per Sr atom), hcp Zn, hcp Sc (ferromagnetic in r²SCAN, unlike the real metal; the moments lower that metal by about 40 meV per Sc atom) and O₂ molecules.", "The SrO₂ in the mixture lies 9 meV per atom below a measured form, which is in space group I4/mmm (COD 1010114).", "The crystal's carriers and moments are those of holes in its anions' p bands. A functional without exact exchange spreads such holes too far, and so can a hybrid on the same symmetric structure. A real crystal would probably trap them, on single anions or in bonds between two, and not be a magnetic metal."]}, "run_times": {"relaxation_and_ground_state": ["The learned potential PET-MAD, first guess at the structure, which DFT may not use (18 atoms): 28 s on 4 vCPUs (AMD EPYC).", "r²SCAN single point, 2 runs (18 atoms): 18 s (120 k-points, light settings) and 32 s (81 k-points, spin-polarised) on 4 vCPUs (AMD EPYC).", "r²SCAN single point, 29 runs (spin-polarised): from 12 s (18 atoms, 120 k-points, light settings) to 85 s (72 atoms, 36 k-points, light settings) on 16 vCPUs (AMD EPYC), summing to 19 min.", "r²SCAN relaxation, 2 runs (spin-polarised): 47 s (18 atoms, 180 k-points, 7 steps) and 3.1 min (36 atoms, 216 k-points, 6 steps) on 16 vCPUs (AMD EPYC).", "r²SCAN single point with band energies, 2 runs (18 atoms, 432 k-points, spin-polarised): 47 s (bands at 8 k-points) and 78 s (bands at 181 k-points) on 16 vCPUs (AMD EPYC).", "Together these used 6.7 vCPU-hours."]}}